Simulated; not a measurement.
{"series": "Guests put into the same voids of amorphous WSi₂, in which only the guest changes", "guest": "Pt", "host": "amorphous WSi₂", "what": "One extra Pt atom, put in turn into each cell's roomiest void and the roomiest that lies 4.5 Å or more from that, and the lowest way that was found out of the place in which it comes to rest. That can be the site of a host atom, which it has pushed away. These are single hops, often uphill or with neighbours moving too, and not a path across the film.", "method": "Plane-wave PAW DFT in our DFT code, in neutral cells at the host's own lattice, with a Gaussian smearing of 0.1 eV and no vibrational terms. r²SCAN relaxed the atoms to about 0.025 eV/Å, and ran climbing-image elastic bands to 0.06, at the one k-point (¼, ¼, ¼) and without the program's default test that a top has only one unstable direction. Its energies are single points with a search for lower electronic states, on a shifted 2×2×2 mesh, with a smooth cutoff centred on 570 eV, and are extrapolated to no smearing. PBEsol and RPBE have the same structures, scaled to the host's volume in that functional, with no relaxation or search of their own, so a very low barrier can come out negative. They start from r²SCAN's state, or for a foreign guest from V to Ni afresh, with a moment on it.", "search": "The learned potential PET-MAD-S 1.6 let the guest fall, up to six times, to any lower state that it found within 2 Å or behind a barrier under 0.3 eV. It then pulled it in up to 16 directions until it rested in a well 2 Å or more away, and relaxed up to six of those paths. r²SCAN ran up to four of the lowest. From r²SCAN's start, another learned potential then made bands to up to 32 points around the guest, and r²SCAN ran up to three of the lowest. Where r²SCAN met a lower start, both searches proposed again from there, for up to six rounds in all. r²SCAN's lowest band from the last start that moves the guest 1.8 Å or more is given, with any that ends in a well preferred.", "definitions": "The solution energy is the cell's with the guest, less the host's and that of an atom of the guest's element. Where the host relaxed to a lower state once the guest was taken out, that state is the reference (host_settled_by_eV). The barrier is the path's top over its start, and the top over the element is the sum of those two. Any settling of the glass along the path counts in its top and end. An element's reference is its crystal, relaxed in each functional: face-centred cubic Pt. A rate is (kT/h) exp(−barrier/kT), with that prefactor assumed, for a guest that is already at the start. It ignores the hop back, and so is no rate of diffusion. Neighbours lie within 0.45 Å of the sum of the two covalent radii. Charges and volumes are Bader's, and are null where the program warned of unstable basins at or beside the guest, and for Be, whose charges proved erratic. Moments are Hirshfeld's, and in a host that is otherwise no magnet a small one on the cell alone may be an artefact. atoms_near lists those within 3.6 Å of the guest, by their x, y and z from it in Å. band is at the one k-point, and gives each image's distance of the guest from its start in Å, and its energy in eV. Of the other bands, an unfinished one was usually stopped as too high, so its top is no saddle, and one to no well ends under 0.05 eV below its top. band's_warnings are the program's own codes. estimated_change_at_a_relaxed_volume_eV comes from the pressures and the bulk modulus, and isn't included in any value.", "lab_check": "This missed its check. It rests on three loose measurements of Cu's activation energy, with a mark of 25% on average. The last probably includes the energy of solution, and our mean top over the element is 58% under it. We found no value that we could use for amorphous Ta–N, Ta–Si–N, Ti–Si–N, W–N or a carbide. In 32 scored cases in metallic glasses the same barrier was on average 53% off, and too low in all. So these single hops' barriers and rates shouldn't be taken for those of long-range diffusion. No solution energy was checked.", "known_errors": "Sites differ, so in nitrides and carbides a case's mean solution energy has a standard error of about 0.24 eV (34% of its typical size), and its mean barrier one of 0.23 eV (18%). In other hosts those are 0.16 eV (26%) and 0.18 eV (16%). A missed path leaves a barrier too high, and a missed site leaves a solution energy too high and usually its barrier too low. A settling of the glass that no run exposed counts as binding, and leaves a solution energy too low. The later rounds of the search lowered the first round's top by over 0.1 eV in 161 of 791 voids. In 5% of hops the motion across the top is chiefly the host's, so the barrier of the guest's own step may differ. In 15 cases, a search twice as hard from another seed moved 90 solution energies by a mean of 0.24 eV (31% of their mean size): 22 down and 14 up by over 0.1 eV, and at worst by 2.0. It moved 88 barriers by a mean of 0.29 eV (22% of their mean size): 22 down and 24 up by over 0.1 eV, and at worst by 2.5. It moved those 15 cases' mean barriers by a mean of 0.16 eV (12% of their mean size). Going from the one k-point to the mesh moved 1309 barriers of voids and vacancies by a mean of 0.05 eV (5% of their mean size), and a 3×3×3 mesh then moved 16 voids' barriers by a mean of 0.02 eV (1% of their mean size). VASP's r²SCAN, on the same structures, differed from 23 barriers by a mean of 0.005 eV (0.5% of their mean size). The test of a top's order left 13 voids' barriers unchanged, 12 of them in metallic glasses. Three more, in trial cells of nitrides, gave no comparison, as the repeat found a lower start. No larger cell was tried.", "the_host": {"cells": "3 periodic cells with no surface, chosen from four or five for a low energy and no strong Bragg peak, though so small a cell can be partly ordered or demixed. Learned potentials quenched them from the melt (NEP89, under 1 GPa, at about 2 and 10 K/ps). The learned PET-MAD-S 1.6 annealed each briefly and kept whichever of 580 or more local disturbances, swaps of unlike atoms among them, lowered it, and r²SCAN relaxed it to about zero stress. Such a glass can still settle further, and a deposited film can be more porous, less pure or crystalline.", "atoms_in_a_cell": {"Si": 72, "W": 36}, "in_r²SCAN_without_spin": {"density_g_cm3": 9.02, "one_cell's_rough_bulk_modulus_GPa": 180, "states_at_the_Fermi_level_per_eV_and_atom": 0.32, "mean_Bader_charges_e": {"Si": -0.1, "W": 0.2}}}, "over_the_voids": {"solution_energy_eV": {"count": 6, "mean": {"r²SCAN": -1.39, "PBEsol": -1.49, "RPBE": -1.3}, "r²SCAN's_range": [-2.2], "r²SCAN's_standard_error": 0.31, "methods'_agreement_beyond_0.05_eV": {"on_each_member's_sign": {"agree": 6, "disagree": 0}, "on_each_pair's_order": {"agree": 15, "disagree": 0}}}, "barrier_eV": {"count": 6, "mean": {"r²SCAN": 1.08, "PBEsol": 1.13, "RPBE": 1.0}, "r²SCAN's_range": [1.71], "r²SCAN's_standard_error": 0.23, "methods'_agreement_beyond_0.05_eV": {"on_each_member's_sign": {"agree": 6, "disagree": 0}, "on_each_pair's_order": {"agree": 13, "disagree": 1, "too_close_to_tell": 1}}}, "top_over_the_element_eV": {"count": 6, "mean": {"r²SCAN": -0.31, "PBEsol": -0.36, "RPBE": -0.29}, "r²SCAN's_range": [-0.74], "methods'_agreement_beyond_0.05_eV": {"on_each_member's_sign": {"agree": 3, "disagree": 1, "too_close_to_tell": 2}, "on_each_pair's_order": {"agree": 11, "disagree": 2, "too_close_to_tell": 2}}}}, "voids": [{"cell": 1, "barrier_eV": {"RPBE": 0.18}, "end_over_start_eV": {"PBEsol": 0.04, "RPBE": 0.01}, "log10_of_the_hop's_rate_per_s": {"100 °C": {"r²SCAN": 9.5, "PBEsol": 10.9, "RPBE": 10.4, "spread": 1.4}, "400 °C": {"r²SCAN": 11.3, "PBEsol": 12.0, "RPBE": 11.8, "spread": 0.7}}, "host_settled_by_eV": {"r²SCAN": 0.11}, "in_r²SCAN": {"start's_distance_from_the_void_Å": 1.2, "at_the_start": {"neighbours": {"Si": {"count": 5, "shortest_Å": 2.34, "mean_Å": 2.45}, "W": {"count": 4, "shortest_Å": 2.87, "mean_Å": 3.09}}, "charge_e": -1.52, "volume_Å³": 20.9, "moment_μB": 0.0, "atoms_near": "Si -2.17 -0.55 -0.68; Si 2.19 -0.86 0.28; Si -0.20 0.48 -2.34; Si 0.28 2.06 1.30; Si -0.09 -0.50 2.66; W -2.20 1.70 0.72; W 0.44 -2.49 1.43; Si 1.45 -2.20 -1.55; W 2.81 1.49 0.49; W -0.96 -1.83 -2.62; Si -0.81 3.18 -0.82; Si 1.55 2.76 -1.22; Si -2.05 -2.20 1.92"}, "host_atoms_displaced_over_1_Å_at_the_start": {"Si": 1}, "rise_in_the_cell's_pressure_on_insertion_GPa": 1.45, "estimated_change_at_a_relaxed_volume_eV": {"solution_energy": -0.07, "barrier": 0.02}, "at_the_top": {"neighbours": {"Si": {"count": 6, "shortest_Å": 2.34, "mean_Å": 2.54}, "W": {"count": 4, "shortest_Å": 2.89, "mean_Å": 3.06}}, "charge_e": -1.52, "volume_Å³": 20.2, "moment_μB": 0.0, "atoms_near": "Si 1.20 2.01 -0.04; Si -1.93 -0.65 -1.17; Si 1.24 -0.38 -2.13; Si -1.34 2.13 0.48; Si 1.30 -1.71 1.68; Si -0.18 1.11 2.52; W 2.21 0.54 1.78; W -0.73 1.35 -2.47; Si -1.92 -1.98 1.01; W -2.54 0.40 1.94; Si 0.64 -3.16 -0.15; W 2.83 -1.54 -0.38"}, "moving_most_across_the_top": "Si, 5.9 Å from the guest", "at_the_end": {"neighbours": {"Si": {"count": 5, "shortest_Å": 2.35, "mean_Å": 2.48}, "W": {"count": 4, "shortest_Å": 2.81, "mean_Å": 3.06}}, "charge_e": -1.52, "volume_Å³": 20.9, "moment_μB": 0.0}, "jump_Å": 2.03, "neighbours_left_behind": 5, "other_atoms_that_moved_over_1_Å": ["Si 1.1", "Si 1.1"], "band": [[0.0, 0.0], [0.4, 0.22], [1.4, 0.0], [1.6, 0.14], [1.8], [2.0, -0.01], [2.0, -0.24]], "band's_warnings": ["neb_end_point"], "other_bands'_tops_eV": ["0.50", "0.84", "0.74 (unfinished)", "1.35 (unfinished)", "1.38 (unfinished)"], "moved_with_spin": false, "rise_in_the_cell's_pressure_from_start_to_top_GPa": -0.33}}, {"cell": 1, "solution_energy_eV": {"r²SCAN": -1.68, "PBEsol": -1.78, "RPBE": -1.58}, "barrier_eV": {"r²SCAN": 1.71, "PBEsol": 1.59, "RPBE": 1.52}, "top_over_the_element_eV": {"r²SCAN": 0.04, "PBEsol": -0.19, "RPBE": -0.06}, "end_over_start_eV": {"r²SCAN": 1.58, "PBEsol": 1.5, "RPBE": 1.44}, "log10_of_the_hop's_rate_per_s": {"100 °C": {"r²SCAN": -10.2, "PBEsol": -8.5, "RPBE": -7.7, "spread": 2.5}, "400 °C": {"r²SCAN": 0.3, "PBEsol": 1.3, "RPBE": 1.7, "spread": 1.4}}, "host_settled_by_eV": {"r²SCAN": 0.3}, "in_r²SCAN": {"start's_distance_from_the_void_Å": 1.8, "at_the_start": {"neighbours": {"Si": {"count": 7, "shortest_Å": 2.4, "mean_Å": 2.5}, "W": {"count": 3, "shortest_Å": 2.94, "mean_Å": 3.0}}, "charge_e": -1.93, "volume_Å³": 21.2, "moment_μB": 0.0, "atoms_near": "Si -1.71 1.49 0.78; Si 0.02 1.67 -1.73; Si -0.70 -2.30 0.22; Si 1.79 -0.53 1.53; Si -0.11 -1.05 -2.20; Si 2.43 0.07 -0.82; Si -1.61 -0.63 2.35; W 1.67 -2.31 -0.74; W 0.25 1.19 2.74; W -2.99 -0.59 0.18; Si 0.36 3.15 0.92"}, "host_atoms_displaced_over_1_Å_at_the_start": {"Si": 1}, "rise_in_the_cell's_pressure_on_insertion_GPa": 1.11, "estimated_change_at_a_relaxed_volume_eV": {"solution_energy": -0.07, "barrier": -0.02}, "at_the_top": {"neighbours": {"Si": {"count": 7, "shortest_Å": 2.36, "mean_Å": 2.5}, "W": {"count": 4, "shortest_Å": 2.89, "mean_Å": 3.11}}, "charge_e": -1.73, "volume_Å³": 19.9, "moment_μB": 0.0, "atoms_near": "Si 1.65 -1.25 -1.13; Si -1.38 0.40 -1.89; Si 0.48 -1.80 1.49; Si 1.92 1.47 -0.28; Si -0.90 2.14 0.88; Si -2.61 0.25 0.64; Si 1.39 1.10 2.10; W -0.95 0.06 2.73; W 1.27 0.62 -2.65; W 2.98 -0.68 0.97; Si -1.35 -2.08 -2.09; W 0.03 3.08 -1.23; W 0.46 -3.40 -0.69"}, "moving_most_across_the_top": "the guest", "at_the_end": {"neighbours": {"Si": {"count": 7, "shortest_Å": 2.33, "mean_Å": 2.47}, "W": {"count": 4, "shortest_Å": 2.82, "mean_Å": 3.03}}, "charge_e": -1.97, "volume_Å³": 20.3, "moment_μB": 0.0}, "jump_Å": 1.92, "neighbours_left_behind": 5, "other_atoms_that_moved_over_1_Å": [], "band": [[0.0, 0.0], [0.1, 0.1], [0.5, 0.7], [0.8, 1.41], [1.2, 1.67], [1.5, 1.7], [1.6, 1.75], [1.8, 1.68], [1.9, 1.59]], "other_bands'_tops_eV": ["1.97", "2.01", "1.97 (unfinished)", "2.47 (unfinished)"], "moved_with_spin": false, "rise_in_the_cell's_pressure_from_start_to_top_GPa": 0.16}}, {"cell": 2, "solution_energy_eV": {"r²SCAN": -1.45, "PBEsol": -1.51, "RPBE": -1.32}, "barrier_eV": {"r²SCAN": 1.2, "PBEsol": 1.5, "RPBE": 1.24}, "top_over_the_element_eV": {"r²SCAN": -0.24, "PBEsol": -0.01, "RPBE": -0.08}, "end_over_start_eV": {"PBEsol": -0.04, "RPBE": -0.19}, "log10_of_the_hop's_rate_per_s": {"100 °C": {"r²SCAN": -3.4, "PBEsol": -7.4, "RPBE": -3.9, "spread": 4.0}, "400 °C": {"r²SCAN": 4.1, "PBEsol": 1.9, "RPBE": 3.8, "spread": 2.2}}, "host_settled_by_eV": {"r²SCAN": 0.11}, "in_r²SCAN": {"start's_distance_from_the_void_Å": 0.7, "at_the_start": {"neighbours": {"Si": {"count": 7, "shortest_Å": 2.4, "mean_Å": 2.59}, "W": {"count": 4, "shortest_Å": 2.87, "mean_Å": 3.03}}, "charge_e": -1.22, "volume_Å³": 19.7, "moment_μB": 0.0, "atoms_near": "Si -2.40 0.09 0.05; Si 0.41 -0.36 -2.41; Si 0.58 -2.33 -0.96; Si 2.31 -1.14 0.29; Si -1.20 -1.74 1.60; Si 0.54 2.22 -1.49; Si 0.51 2.02 1.77; W 1.31 -0.52 2.50; W 2.57 1.46 0.25; W -1.49 0.62 2.59; W -1.74 0.95 -2.53; Si -2.21 2.51 1.15"}, "host_atoms_displaced_over_1_Å_at_the_start": {"Si": 2}, "rise_in_the_cell's_pressure_on_insertion_GPa": 0.66, "estimated_change_at_a_relaxed_volume_eV": {"solution_energy": -0.01, "barrier": -0.07}, "at_the_top": {"neighbours": {"Si": {"count": 5, "shortest_Å": 2.34, "mean_Å": 2.42}, "W": {"count": 2, "shortest_Å": 2.86, "mean_Å": 3.0}}, "charge_e": -1.6, "volume_Å³": 21.9, "moment_μB": 0.0, "atoms_near": "Si -0.33 0.02 -2.32; Si -0.15 2.37 -0.24; Si 1.55 -0.99 1.62; Si -2.06 0.78 1.09; Si -0.05 -2.44 0.42; W 1.85 1.48 1.60; Si 2.66 0.94 -0.84; W -2.67 0.90 -1.40; Si 2.56 -1.67 -1.15"}, "moving_most_across_the_top": "Si, 4.1 Å from the guest", "at_the_end": {"neighbours": {"Si": {"count": 7, "shortest_Å": 2.45, "mean_Å": 2.59}, "W": {"count": 3, "shortest_Å": 3.02, "mean_Å": 3.12}}, "charge_e": -1.29, "volume_Å³": 21.7, "moment_μB": 0.0}, "jump_Å": 2.32, "neighbours_left_behind": 5, "other_atoms_that_moved_over_1_Å": ["Si 2.7", "Si 2.3", "Si 1.9", "Si 1.1"], "band": [[0.0, 0.0], [0.1, 0.04], [0.5, 0.38], [1.1, 1.06], [1.5, 1.24], [1.8, 1.15], [1.8, 1.07], [1.9, 0.95], [1.9, 0.0], [2.2, -0.03], [2.3, -0.31]], "other_bands'_tops_eV": ["1.34", "1.47", "1.47", "1.74", "1.74 (unfinished)"], "proposed_paths_that_gave_no_band": 1, "moved_with_spin": false, "rise_in_the_cell's_pressure_from_start_to_top_GPa": 1.14}}, {"cell": 2, "took_the_site_of_a_host_atom": "Si", "solution_energy_eV": {"r²SCAN": -2.2, "PBEsol": -2.33, "RPBE": -2.08}, "barrier_eV": {"r²SCAN": 1.47, "PBEsol": 1.57, "RPBE": 1.44}, "top_over_the_element_eV": {"r²SCAN": -0.73, "PBEsol": -0.76, "RPBE": -0.64}, "end_over_start_eV": {"r²SCAN": 1.41, "PBEsol": 1.52, "RPBE": 1.38}, "log10_of_the_hop's_rate_per_s": {"100 °C": {"r²SCAN": -7.0, "PBEsol": -8.3, "RPBE": -6.6, "spread": 1.7}, "400 °C": {"r²SCAN": 2.1, "PBEsol": 1.4, "RPBE": 2.4, "spread": 1.0}}, "in_r²SCAN": {"start's_distance_from_the_void_Å": 2.1, "at_the_start": {"neighbours": {"Si": {"count": 7, "shortest_Å": 2.41, "mean_Å": 2.56}, "W": {"count": 2, "shortest_Å": 2.95, "mean_Å": 3.01}}, "charge_e": -1.39, "volume_Å³": 20.8, "moment_μB": 0.0, "atoms_near": "Si 1.46 -1.86 -0.47; Si -2.41 0.58 0.22; Si -0.01 -0.36 2.49; Si -0.71 2.21 1.03; Si -0.98 -2.35 0.29; Si 1.19 1.73 -1.61; Si 2.37 -0.18 1.37; W 1.72 2.28 0.74; Si -1.22 0.77 -2.64; W -2.28 -1.24 -1.63; Si 3.24 0.64 -0.86; Si -0.24 -2.53 -2.31"}, "host_atoms_displaced_over_1_Å_at_the_start": {"Si": 2}, "rise_in_the_cell's_pressure_on_insertion_GPa": 0.63, "estimated_change_at_a_relaxed_volume_eV": {"solution_energy": -0.01, "barrier": -0.01}, "at_the_top": {"neighbours": {"Si": {"count": 6, "shortest_Å": 2.37, "mean_Å": 2.62}, "W": {"count": 4, "shortest_Å": 3.08, "mean_Å": 3.22}}, "charge_e": -1.17, "volume_Å³": 21.5, "moment_μB": 0.0, "atoms_near": "Si 1.17 2.06 -0.14; Si -1.93 0.67 -1.22; Si 1.11 -1.92 0.94; Si -0.59 -2.61 -0.80; Si 2.76 0.38 0.60; Si 1.01 0.12 -2.70; W -2.73 -1.41 -0.12; Si -2.72 0.36 1.68; W 1.26 1.84 2.33; W -1.08 -1.19 -2.82; W 0.02 2.42 -2.28; Si -1.41 -2.44 1.79; Si -1.17 1.98 2.44"}, "moving_most_across_the_top": "the guest", "at_the_end": {"neighbours": {"Si": {"count": 5, "shortest_Å": 2.32, "mean_Å": 2.45}, "W": {"count": 3, "shortest_Å": 2.92, "mean_Å": 3.03}}, "charge_e": -1.37, "volume_Å³": 21.3, "moment_μB": 0.0}, "jump_Å": 1.94, "neighbours_left_behind": 6, "other_atoms_that_moved_over_1_Å": [], "band": [[0.0, 0.0], [0.1, 0.06], [0.2, 0.12], [0.5, 0.27], [0.8, 0.65], [1.2, 1.3], [1.5, 1.48], [1.8, 1.45], [1.9, 1.41]], "other_bands'_tops_eV": ["1.62", "2.15", "1.62 (unfinished)", "2.22 (unfinished)", "2.24 (unfinished)", "2.28 (unfinished)"], "moved_with_spin": false, "rise_in_the_cell's_pressure_from_start_to_top_GPa": 0.29}}, {"cell": 3, "solution_energy_eV": {"r²SCAN": -2.0, "PBEsol": -2.0, "RPBE": -1.79}, "barrier_eV": {"r²SCAN": 1.26, "PBEsol": 1.24, "RPBE": 1.02}, "top_over_the_element_eV": {"r²SCAN": -0.74, "PBEsol": -0.76, "RPBE": -0.77}, "end_over_start_eV": {"r²SCAN": -0.07, "PBEsol": -0.04, "RPBE": -0.2}, "log10_of_the_hop's_rate_per_s": {"100 °C": {"r²SCAN": -4.2, "PBEsol": -3.9, "RPBE": -0.9, "spread": 3.3}, "400 °C": {"r²SCAN": 3.7, "PBEsol": 3.9, "RPBE": 5.5, "spread": 1.8}}, "host_settled_by_eV": {"r²SCAN": 0.25}, "in_r²SCAN": {"start's_distance_from_the_void_Å": 1.2, "at_the_start": {"neighbours": {"Si": {"count": 6, "shortest_Å": 2.37, "mean_Å": 2.47}, "W": {"count": 3, "shortest_Å": 2.91, "mean_Å": 2.99}}, "charge_e": -1.75, "volume_Å³": 21.0, "moment_μB": 0.0, "atoms_near": "Si -1.50 -1.68 0.74; Si -1.27 1.69 -1.08; Si -0.87 0.37 2.21; Si 2.16 -0.12 -1.07; Si -2.12 -0.57 -1.27; Si 1.91 -0.80 1.77; W 0.43 -0.06 -2.87; W 0.72 -2.88 0.52; W 1.29 1.77 2.11; Si -1.16 2.68 1.46; Si 1.93 2.66 -0.17; Si 1.51 -2.30 -1.93"}, "host_atoms_displaced_over_1_Å_at_the_start": {"Si": 4, "W": 2}, "rise_in_the_cell's_pressure_on_insertion_GPa": 0.72, "estimated_change_at_a_relaxed_volume_eV": {"solution_energy": -0.04, "barrier": -0.11}, "at_the_top": {"neighbours": {"Si": {"count": 7, "shortest_Å": 2.27, "mean_Å": 2.56}, "W": {"count": 2, "shortest_Å": 2.83, "mean_Å": 2.92}}, "charge_e": -1.72, "volume_Å³": 21.2, "moment_μB": 0.0, "atoms_near": "Si -1.80 -0.49 -1.29; Si 1.98 1.09 0.45; Si -1.38 0.83 1.92; Si 0.88 0.66 -2.31; Si -0.65 -2.50 0.00; Si 2.03 -1.79 -0.83; W 1.12 0.04 2.60; Si -0.44 2.66 -1.08; Si -1.06 -1.53 2.33; W 0.15 -1.72 -2.45; W -2.82 2.04 -0.61"}, "moving_most_across_the_top": "the guest", "at_the_end": {"neighbours": {"Si": {"count": 6, "shortest_Å": 2.31, "mean_Å": 2.49}, "W": {"count": 3, "shortest_Å": 2.87, "mean_Å": 3.01}}, "charge_e": -1.77, "volume_Å³": 21.7, "moment_μB": 0.0}, "jump_Å": 3.44, "neighbours_left_behind": 7, "other_atoms_that_moved_over_1_Å": ["Si 2.0", "Si 1.2"], "band": [[0.0, 0.0], [0.6, 0.61], [1.0, 1.09], [1.4, 0.82], [0.9, 0.77], [1.4, 1.05], [1.8, 1.37], [2.4, 0.82], [2.9, 0.39], [3.4, 0.24], [3.4, -0.01]], "other_bands'_tops_eV": ["1.38", "1.74 (unfinished)", "1.84 (unfinished)", "2.09 (unfinished)", "2.14 (unfinished)", "2.53 (unfinished)"], "moved_with_spin": false, "rise_in_the_cell's_pressure_from_start_to_top_GPa": 1.06}}, {"cell": 3, "solution_energy_eV": {"r²SCAN": -0.86, "PBEsol": -1.01, "RPBE": -0.84}, "barrier_eV": {"r²SCAN": 0.59, "PBEsol": 0.73, "RPBE": 0.61}, "top_over_the_element_eV": {"r²SCAN": -0.28, "PBEsol": -0.28, "RPBE": -0.23}, "end_over_start_eV": {"r²SCAN": 0.17, "PBEsol": 0.17, "RPBE": 0.12}, "log10_of_the_hop's_rate_per_s": {"100 °C": {"r²SCAN": 4.9, "PBEsol": 3.1, "RPBE": 4.7, "spread": 1.8}, "400 °C": {"r²SCAN": 8.7, "PBEsol": 7.7, "RPBE": 8.6, "spread": 1.0}}, "in_r²SCAN": {"start's_distance_from_the_void_Å": 0.4, "at_the_start": {"neighbours": {"Si": {"count": 5, "shortest_Å": 2.35, "mean_Å": 2.45}, "W": {"count": 5, "shortest_Å": 2.75, "mean_Å": 2.91}}, "charge_e": -1.55, "volume_Å³": 19.4, "moment_μB": 0.0, "atoms_near": "Si 0.26 0.24 -2.33; Si 1.03 -1.97 0.81; Si 1.93 1.43 0.15; Si -0.69 0.56 2.32; Si -2.51 -0.73 -0.21; W -0.76 -2.27 -1.35; W -1.63 1.87 -1.50; W 0.04 2.70 1.09; W -1.41 -1.90 1.72; W 2.77 -0.29 -1.34; Si 1.71 1.07 2.55; Si 0.65 2.99 -1.34; Si 1.70 -2.36 -1.83"}, "host_atoms_displaced_over_1_Å_at_the_start": {}, "rise_in_the_cell's_pressure_on_insertion_GPa": 1.23, "estimated_change_at_a_relaxed_volume_eV": {"solution_energy": -0.04, "barrier": -0.04}, "at_the_top": {"neighbours": {"Si": {"count": 5, "shortest_Å": 2.37, "mean_Å": 2.55}, "W": {"count": 4, "shortest_Å": 2.71, "mean_Å": 2.88}}, "charge_e": -1.22, "volume_Å³": 19.5, "moment_μB": 0.0, "atoms_near": "Si 0.21 -2.10 1.06; Si 1.23 2.05 -0.39; Si -1.32 1.25 1.70; Si -0.46 0.83 -2.42; W -2.14 -1.15 1.22; W -1.45 -1.54 -1.91; Si 1.07 1.76 2.00; W 2.18 0.45 -1.89; Si 1.02 -1.59 -2.23; W 0.23 -0.46 2.97; Si -3.20 -0.02 -0.74; Si 3.19 -0.81 0.05; W -0.58 3.42 0.61"}, "moving_most_across_the_top": "the guest", "at_the_end": {"neighbours": {"Si": {"count": 6, "shortest_Å": 2.39, "mean_Å": 2.56}, "W": {"count": 4, "shortest_Å": 2.82, "mean_Å": 2.88}}, "charge_e": -1.29, "volume_Å³": 19.2, "moment_μB": 0.0}, "jump_Å": 1.95, "neighbours_left_behind": 4, "other_atoms_that_moved_over_1_Å": ["Si 1.8", "Si 1.5"], "band": [[0.0, 0.0], [0.0, 0.13], [0.1, 0.26], [0.1, 0.14], [0.2, 0.04], [0.7, 0.44], [1.1, 0.62], [1.8, 0.25], [1.9, 0.14]], "other_bands'_tops_eV": ["1.17 (unfinished)", "1.19 (unfinished)", "1.47 (unfinished)", "1.63 (unfinished)"], "moved_with_spin": false, "rise_in_the_cell's_pressure_from_start_to_top_GPa": 0.53}}], "run_times": ["a search for paths on the learned potential PET-MAD-S 1.6 (109 atoms): 5,300 s on 16 vCPUs (AMD EPYC).", "r²SCAN relaxations and elastic bands in our DFT code, for a guest in a void, 18 runs (109 atoms): 34 to 102 s each on one H100.", "searches for saddles and their ends with a learned potential, and not DFT, 9 runs (109 atoms): 66 to 182 s each on one shared H100.", "searches for lower electronic states, and single points in r²SCAN, PBEsol and RPBE, in our DFT code, 10 runs (108 to 109 atoms): 26 to 87 s each on one H100.", "a search for paths on the learned potential PET-MAD-S 1.6, 3 runs (109 atoms): 1,443 to 1,957 s each on 4 vCPUs (AMD EPYC, Intel Xeon).", "r²SCAN relaxation of an element's crystal in our DFT code (1 atoms): 10 s on 8 vCPUs (AMD EPYC).", "PBEsol relaxation of an element's crystal in our DFT code (1 atoms): 7 s on 8 vCPUs (AMD EPYC).", "RPBE relaxation of an element's crystal in our DFT code (1 atoms): 7 s on 8 vCPUs (AMD EPYC).", "searches for lower electronic states, and single points in r²SCAN, PBEsol and RPBE, in our DFT code, 3 runs (108 atoms): 476 to 653 s each on 16 vCPUs (AMD EPYC)."]}